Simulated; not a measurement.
{"formula": "MgNb4Pt5", "space_group": "P4/mmm", "property": "relaxed structure and formation energy", "method": {"name": "r²SCAN", "program": "our DFT code", "known_error": "On alloys and other crystals with few anions or none in our tests, it missed measured formation enthalpies by 0.05 eV per atom and volumes by 1.5% on average. Its competing phases and elements may have used any of our builds. Put on one zero, their energies agreed within 0.13 meV per atom in nine of ten, but about one magnetic run in fifty ended in another state."}, "notes": ["A learned potential took the relaxation's first steps, and DFT finished it. No distortion of lower symmetry was looked for, except any that an order of spins or orbitals brings, so the crystal may be unstable against one.", "The values with spin–orbit coupling rest on a further run, with no atom moved. All the others leave it out. In our tests on six compounds, our DFT code and VASP differed by 0.01 eV per atom on average in the coupling's effect on the formation energy.", "The hull is built from a list of measured and predicted phases of these elements, in the same method. Most of those were relaxed by a learned potential and then loosely by DFT, which in a few left the potential's cell as it was.", "In our tests the cohesive energies of 22 transition metals missed by 0.4 eV per atom on average, and a compound carries its elements' errors in proportion.", "The states at the Fermi level are averaged over about 0.1 eV.", "A label such as Nb1 counts that element's sites, in the structure's order.", "The formation energy is relative to hcp Mg, bcc Nb and fcc Pt.", "Our list of phases has no other structure of this formula, so none was compared."], "values": {"formation_energy_eV_per_atom": -0.745, "energy_above_hull_meV_per_atom": 5, "cohesive_energy_eV_per_atom": 6.33, "band_gap_eV": 0.0, "states_at_fermi_level_per_eV_per_atom": 0.4, "unenhanced_sommerfeld_coefficient_mJ_per_K2_per_mol_of_atoms": 0.93, "density_g_per_cm3": 14.22, "volume_Å3_per_atom": 16.01, "magnetic_order": "none", "formation_energy_with_spin_orbit_eV_per_atom": -0.734, "band_gap_with_spin_orbit_eV": 0.0, "states_at_fermi_level_with_spin_orbit_per_eV_per_atom": 0.42, "dimensions_of_bonding": 3, "is_polar": false, "nearest_neighbours_Å": {"Mg–Pt": 2.76, "Nb–Pt": 2.81, "Nb–Nb": 2.83, "Pt–Pt": 2.83}, "neighbours": {"Mg": "8 Pt at 2.76 Å and 4 Mg at 2.83 Å [cuboctahedron]", "Nb1": "8 Pt (4 at 2.81 and 4 at 2.86 Å) and 4 Nb at 2.83 Å [cuboctahedron]", "Nb2": "4 Nb at 2.83 Å and 8 Pt at 2.86 Å [cuboctahedron]", "Pt1": "4 Pt at 2.83 Å and 8 Nb at 2.86 Å [cuboctahedron]", "Pt2": "4 Mg at 2.76 Å, 4 Nb at 2.81 Å and 4 Pt at 2.83 Å [cuboctahedron]", "Pt3": "4 Pt at 2.83 Å and 8 Nb at 2.86 Å [cuboctahedron]"}, "shortest_distances_of_other_pairs_Å": {"Mg–Nb": 3.88}, "lowest_mixture_of_other_formulas": [{"formula": "NbPt", "space_group": "P4/mmm", "share_of_atoms": 0.8, "formation_energy_eV_per_atom": -0.71, "structure_is_by_analogy": true}, {"formula": "MgPt", "space_group": "P4/mmm", "share_of_atoms": 0.2, "formation_energy_eV_per_atom": -0.912, "structure_is_by_analogy": true}], "energy_above_that_mixture_meV_per_atom": 5}, "structure": {"cell": {"a": 2.827, "c": 20.026}, "sites": [["Mg", "1a", 0, 0, 0], ["Nb", "2g", 0, 0, 0.194], ["Nb", "2g", 0, 0, 0.3981], ["Pt", "1d", 0.5, 0.5, 0.5], ["Pt", "2h", 0.5, 0.5, 0.0953], ["Pt", "2h", 0.5, 0.5, 0.2958]], "relaxed_in": "r²SCAN", "before_relaxation": {"source": "a calculated one from the Alexandria database", "space_group": "P4/mmm", "cell": {"a": 2.856, "c": 20.097}, "sites": [["Mg", "1a", 0, 0, 0], ["Nb", "2g", 0, 0, 0.1944], ["Nb", "2g", 0, 0, 0.3983], ["Pt", "1d", 0.5, 0.5, 0.5], ["Pt", "2h", 0.5, 0.5, 0.0961], ["Pt", "2h", 0.5, 0.5, 0.2963]]}}, "notes_on_the_results": {"notes": ["No lower state came from starting with parallel spins."]}, "run_times": {"relaxation_and_ground_state": ["The learned potential PET-MAD, first guess at the structure, which DFT may not use (10 atoms): 10 s on 4 vCPUs (AMD EPYC).", "Our DFT code, r²SCAN single point, 5 runs (10 atoms): from 8 s (196 k-points, light settings) to 17 s (576 k-points) on 4 vCPUs (AMD EPYC), summing to 62 s.", "Our DFT code, r²SCAN relaxation (10 atoms, 242 k-points, 5 steps): 19 s on 4 vCPUs (AMD EPYC).", "Our DFT code, r²SCAN relaxation (10 atoms, 576 k-points, 4 steps): 11 s on 16 vCPUs (AMD EPYC).", "Our DFT code, r²SCAN single point with band energies (10 atoms, 288 k-points, bands at 155 k-points): 9 s on 16 vCPUs (AMD EPYC).", "Our DFT code, r²SCAN single point with density of states (10 atoms, 100 k-points, 800-point k-mesh for the density of states): 18 s on 4 vCPUs (AMD EPYC).", "Our DFT code, r²SCAN+SOC single point with density of states (10 atoms, 100 k-points, 800-point k-mesh for the density of states): 17 s on 16 vCPUs (AMD EPYC).", "Together these used 17 vCPU-minutes."]}}